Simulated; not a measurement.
{"formula": "CuHg2GaS4", "space_group": "I-4", "property": "surface energy and band edges", "of": {"face": "(1 0 2)", "terminations": ["S, with CuHg2GaS2 at 0.16 Å beneath it as cut", "S, with CuHg2GaS2 at 0.18 Å beneath it as cut"]}, "method": {"name": "r²SCAN on a slab, with HSE06 for the band edges that are marked so", "program": "dft", "known_error": "In our tests on ten faces, ionisation energies were on average 0.4 eV off in HSE06 and 0.8 in r²SCAN, and up to 1.1 and 1.7 too low (MgO), and seven faces' affinities 0.3 and 0.4 eV off on average, and up to 0.9 and 1.2; the surface energy is untested."}, "notes": ["Those differ slightly, which adds to the error of any difference between the runs, and can by itself fail a check.", "The cut breaks 4.5 Hg–S (2.57 to 2.58 Å), 2.2 Cu–S (2.29 Å) and 2.2 Ga–S (2.30 Å) bonds per nm², for the two new faces together.", "The slab's two sides differ, so its energy and stress are their means, and any pair of numbers is in the order of the terminations.", "The slab is bare and stoichiometric. A learned potential (PET-OMat) chose its cut and starting positions, from which r²SCAN relaxed it, with its middle held. A reconstruction may have been missed.", "The values leave out spin–orbit coupling.", "The remaining notes are on the crystal's structure and ground state.", "r²SCAN puts Cu's and Ag's filled d levels too high, so such a compound's gap is typically 0.6 to 1.1 eV too narrow, and can close."], "values": {"mean_surface_energy_J_per_m2": 0.39, "ionisation_energy_eV": [5.41, 5.42], "electron_affinity_eV": [5.24, 5.24], "ionisation_energy_hse06_eV": [5.97, 5.97], "electron_affinity_hse06_eV": [4.99, 4.99], "mean_tensile_surface_stress_averaged_over_directions_N_per_m": 0.2, "outer_atoms_move_out_from_slab_middle_A": [{"S": 0.23}, {"S": 0.01}]}, "structure": {"cell": {"a": 5.661, "c": 10.972}, "sites": [["Cu", "2a", 0, 0, 0], ["Hg", "2b", 0, 0, 0.5], ["Hg", "2c", 0, 0.5, 0.25], ["Ga", "2d", 0, 0.5, 0.75], ["S", "8g", 0.2075, 0.2506, 0.8758]], "relaxed_in": "r²SCAN", "starting_structure": "a calculated one from the Alexandria database", "slab": {"atoms": 72, "thickness_A": 17.7, "surface_cell": {"a": 5.66, "b": 15.77, "gamma": 90.0}}}, "ground_state": {"method": "r²SCAN", "program": "dft", "energy_above_hull_meV_per_atom": 17, "magnetic_order": "none"}, "run_times": {"this_property": ["The learned potential PET-OMat, first guess at the structure, which DFT may not use (8 atoms): 16 s on 4 vCPUs (AMD EPYC).", "The learned potential PET-OMat, screening and relaxations of candidate slabs, 3 runs (at most 128 atoms): from 44 s (1 face) to 3.9 min (14 faces) on 16 vCPUs, summing to 5.8 min.", "r²SCAN single point, 22 runs: from 18 s (16 atoms, 105 k-points) to 5.3 min (64 atoms, 48 k-points, cell with vacuum) on 16 vCPUs (AMD EPYC), summing to 44 min.", "r²SCAN single point, 4 runs: from 19 s (8 atoms, 225 k-points) to 61 s (16 atoms, 105 k-points) on 4 vCPUs (AMD EPYC), summing to 2.7 min.", "r²SCAN relaxation in a fixed cell, 10 runs (cell with vacuum): from 54 s (48 atoms, 8 k-points, 5 steps) to 5.0 min (64 atoms, 24 k-points, 7 steps) on 16 vCPUs (AMD EPYC), summing to 22 min.", "r²SCAN single point with band energies, 2 runs (cell with vacuum): 3.5 min (80 atoms, 12 k-points, bands at 14 k-points) and 3.7 min (72 atoms, 10 k-points, bands at 22 k-points) on 16 vCPUs (AMD EPYC).", "r²SCAN single point with band energies (8 atoms, 5×5×5 k-mesh, bands at 1 k-point): 10 s on 4 vCPUs (AMD EPYC).", "HSE06 single point (8 atoms, 5×5×5 k-mesh): 17 s on 16 vCPUs (AMD EPYC).", "HSE06 single point, 4 runs: from 44 s (8 atoms, 5×5×5 k-mesh) to 55 min (48 atoms, 6 k-points, cell with vacuum) on 16 vCPUs (AMD EPYC), summing to 2.5 h.", "HSE06 single point with band energies (8 atoms, 5×5×5 k-mesh, bands at 3 k-points): 38 s on 16 vCPUs (AMD EPYC).", "Together these used 62 vCPU-hours.", "These runs were for 5 cuts of its faces together."]}}